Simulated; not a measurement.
{"formula": "Ca2Pt3AlGe4", "space_group": "P-4m2", "property": "orbital make-up of the electronic states", "method": {"name": "r²SCAN, with Löwdin's projections of the states", "program": "our DFT code", "known_error": "In our tests on 61 crystals, our DFT code and VASP agreed within 0.05 eV on a centre and 1 point on a share nine times in ten, but another choice of orbitals often changes a share by 10 to 60% of itself, and typically moves a centre by 0.1 eV, or by 0.3 for an early metal's d and 0.7 for a metal's p."}, "notes": ["Our DFT code projects the states on free atoms' orbitals, made orthogonal by Löwdin's method, and our own script averages over energy, so counts and shares are approximate.", "A shell's centre is the mean energy of the middle 80% of its filled states, over all its element's atoms, and its marks are the means around their 10% and 90% points. Its count includes its share of the bonds, so a formally empty shell has one too.", "Energies are from the Fermi level, and states are counted down to −12 eV, or −17 for Al 3p, Ge 4s and Ge 4p. A shell may have gaps between its marks, so its centre is a mean and needn't be a level. Weight in a distant band can pull a mark far out, and the centre too.", "Densities of states are of both spins, and are converged to about 5%, except beside narrow peaks and in dips. Those at the Fermi level are averaged over about 0.1 eV, so beside a steep edge they take in its tail.", "The rest of the states lies in shells that aren't named, such as most elements' outer s, or in no orbital, as between the atoms. Most metals' empty p shells aren't projected on, so their neighbours' counts and shares take in part of that weight.", "The empty d shell of Ca is projected on for the shares, and not for the counts.", "The d shell of Ca is wide enough to take in part of the neighbours' states, so its weight at the Fermi level can be too high.", "These states are calculated without spin–orbit coupling, which would split Pt 5d."], "values": {"filled_shells": {"Pt 5d": {"electrons_per_atom": 9.1, "centre_eV": -3.9, "lower_mark_eV": -5.8, "upper_mark_eV": -1.8}, "Al 3p": {"electrons_per_atom": 2.2, "centre_eV": -4.52, "lower_mark_eV": -9.8, "upper_mark_eV": -0.9}, "Ge 4s": {"electrons_per_atom": 1.5, "centre_eV": -9.11, "lower_mark_eV": -11.4, "upper_mark_eV": -2.6}, "Ge 4p": {"electrons_per_atom": 3.1, "centre_eV": -3.72, "lower_mark_eV": -7.0, "upper_mark_eV": -0.6}}, "states_at_the_fermi_level_per_eV_per_atom": 0.39, "mean_states_per_eV_per_atom_in_ranges_from_the_fermi_level": {"−1.5 to 0 eV": 0.45, "−0.3 to 0 eV": 0.39, "0 to 0.3 eV": 0.37, "0 to 1.5 eV": 0.28}, "shares_at_the_fermi_level_percent": {"Ge 4p": 42, "Pt 5d": 23, "Ca 3d": 14, "Ge 4s": 7, "Al 3p": 4, "the rest": 10}, "states_at_the_fermi_level_per_eV_per_atom_of_its_element": {"Ca 3d": 0.29, "Pt 5d": 0.3, "Al 3p": 0.16, "Ge 4s": 0.065, "Ge 4p": 0.41}}, "structure": {"cell": {"a": 4.175, "c": 10.776}, "sites": [["Ca", "2g", 0, 0.5, 0.2504], ["Pt", "1a", 0, 0, 0], ["Pt", "2g", 0, 0.5, 0.6282], ["Al", "1b", 0.5, 0.5, 0], ["Ge", "1c", 0.5, 0.5, 0.5], ["Ge", "1d", 0, 0, 0.5], ["Ge", "2g", 0, 0.5, 0.8572]], "relaxed_in": "r²SCAN", "starting_structure": "a calculated one from the Alexandria database"}, "ground_state": {"method": "r²SCAN", "program": "our DFT code", "energy_above_hull_meV_per_atom": 84, "magnetic_order": "none"}, "notes_on_the_results": {"notes": ["Within 1.5 eV of the Fermi level the density of states, per eV and atom and averaged over about 0.1 eV, is highest (0.51) at −0.75 eV. Within 1.5 eV of the Fermi level it is lowest (0.20) at +0.80 eV."]}, "run_times": {"this_property": ["Our DFT code, r²SCAN single point with density of states, 2 runs (10 atoms, 324 k-points, 1,536-point k-mesh for the density of states): 24 to 39 s each on 16 vCPUs (Intel Xeon).", "Of these, the runs added for the analysis of the shells (methods run: r²SCAN) used 6.4 vCPU-minutes.", "Of these, the runs added for the analysis of the Fermi level (methods run: r²SCAN) used 10 vCPU-minutes.", "A calculation may also rest on runs that weren't added for it."]}}